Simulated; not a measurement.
{"formula": "CdGa2Se2S2", "space_group": "C2", "property": "effective masses", "method": {"name": "r²SCAN+rVV10 without spin–orbit coupling or phonons, as the bare bands' conductivity masses, averaged over each edge's carriers at 300 K", "program": "The DFT code and BoltzTraP2 26.3.1", "known_error": "In our tests against HSE06 with spin–orbit coupling, r²SCAN's mean masses were 8% off for the electrons of 12 semiconductors and 13% off for the holes of nine, which were mostly too light."}, "notes": ["A carrier's mass is the harmonic mean over directions.", "The distance to the next band is the least at one k-point, among the states within 0.1 eV of the edge.", "The remaining notes are on the crystal's structure and ground state.", "The gap in r²SCAN+rVV10 is typically 20 to 30% too narrow, by our tests."], "values": {"electron_mass_mₑ": 0.21, "electron_masses_by_direction_mₑ": {"at 14° from c": 0.19, "at 14° from the normal to the bc plane": 0.2, "along b": 0.26}, "electron_density_of_states_mass_mₑ": 0.21, "effective_density_of_conduction_states_at_300_K_per_cm3": 2.3e+18, "conduction_bottom_at": "Γ", "distance_to_the_next_conduction_band_eV": 1.15, "hole_mass_mₑ": 0.88, "hole_masses_by_direction_mₑ": {"at 5° from [10−1]": 0.6, "along b": 0.96, "at 21° from [101]": 1.4}, "hole_density_of_states_mass_mₑ": 0.96, "effective_density_of_valence_states_at_300_K_per_cm3": 2.4e+19, "valence_top_at": "Γ", "distance_to_the_next_valence_band_eV": 0.04}, "structure": {"cell": {"a": 7.922, "b": 10.425, "c": 5.606, "beta": 133.69}, "sites": [["Cd", "2a", 0, 0, 0], ["Ga", "2a", 0, 0.4976, 0], ["Ga", "2b", 0, 0.7409, 0.5], ["Se", "4c", 0.2211, 0.3551, 0.4676], ["S", "4c", 0.2239, 0.6308, 0.989]], "relaxed_in": "r²SCAN+rVV10", "starting_structure": "a calculated one from the Materials Project"}, "ground_state": {"method": "r²SCAN+rVV10", "program": "dft", "energy_above_hull_meV_per_atom": 3, "magnetic_order": "none"}, "run_times": {"this_property": ["r²SCAN+rVV10 single point with band energies (7 atoms, 60 k-points, bands at 93 k-points): 17 s on 4 vCPUs (Intel Xeon).", "r²SCAN+rVV10 single point with band energies, 4 runs (7 atoms, 60 k-points): from 10 s (bands at 320 k-points) to 33 s (bands at 270 k-points) on 16 vCPUs, summing to 72 s.", "BoltzTraP2, band interpolation and Boltzmann transport (7 atoms, 4 bands, 624 irreducible k-points): 7 s on 4 vCPUs (AMD EPYC).", "Together these used 21 vCPU-minutes."]}}